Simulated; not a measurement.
{"fragment": "SiH2", "formula": "SiH2", "covered_by": "Si*, 15 in the cell, or 12.8 a nm²", "face": "CoSi(100)", "about": "Part of a network of reactions for the thermal atomic layer deposition of CoSi on itself. The slab was cut from the crystal at rev-vdW-DF2's lattice (a = 4.419 Å), and is 7.5 Å thick, with its lowest 50% of atoms held and Co and Si outermost. In rev-vdW-DF2 it had the lowest surface energy, by only 1 to 3%, of 29 endings of 6 low-index faces that aren't polar, each in its smallest cell, at chemical potentials midway between those of the film's equilibria with its two neighbouring solids. In rev-vdW-DF2's tests of this slab with Cl, CO and an adatom, a finer k-mesh than the energies' moved an energy of adsorption by up to 0.008 eV (0.5%), a wider cell (where the site was the same) by 0.005 eV (0.3%), and more held layers by 0.01 eV (0.7%), where the percentages are of those energies' mean size. The clean slab has no moment in rev-vdW-DF2, but r²SCAN+rVV10 has a magnetic state that is 20 meV an atom lower, which isn't used.", "method": "Plane-wave PAW DFT in our DFT code. rev-vdW-DF2 made the structures and vibrations, from starts that learned potentials proposed, and r²SCAN+rVV10, optB88-vdW and RPBE are single points on those structures. optB88-vdW is close kin to rev-vdW-DF2, so their agreement shows little. RPBE has no dispersion, so it binds large fragments too weakly, to the slab and to each other. A star marks what is adsorbed. Energies are electronic, with no zero-point energy unless they say so. PET-MAD ran with D3 dispersion. The slab is Co48Si48, with its lowest 48 atoms held, in a cell of 1.17 nm² by 25 Å, with a dipole correction. Its k-mesh is 2×2 shifted for structures and 3×3 for energies, which are extrapolated from a Gaussian smearing of 0.2 eV. Each energy had a search for lower electronic states. rev-vdW-DF2's also tested for a magnet, and the other methods have spin only where it found one. In a bond or a structure the slab's atoms are marked (s) and the layer's (l), and z is from the slab's highest atom under the layer alone. Atoms count as bonded within 1.22 times the sum of their covalent radii plus 0.1 Å, and hollows of different stacking aren't told apart. Wavenumbers are with the slab held still, so by the reduced mass the stretch of a bond to one of its atoms is too low, by up to about half where that atom is much the lighter. The layer is held still too, so the stretch of a heavy atom's bond to one of its light atoms can be several times too low. The layer serves as the surface. Its atoms stay near their places in the lowest arrangement found in which all touch the slab, and none of the slab's moves by over about 1.8 Å. Each energy is taken against that layer alone. Whatever the equation names is added to the whole layer. Whether such a layer would form, or last at a process's temperature, isn't tested here.", "the_layer_alone_in_rev-vdW-DF2": {"copies_by_their_bonds": {"Si to 1 Co and 1 Si": 6, "Si to 1 Co": 6, "Si to 1 Co and 2 Si": 3}, "contacts_of_bonding_length_between_copies": {"Si–Si": 21}}, "known_errors": ["Against 9 binding energies of H, O and small molecules on Ru, Rh and Ir, derived from measurements, the mean absolute error was 0.33 eV (29% of the mean size) in rev-vdW-DF2, 0.49 (43%) in r²SCAN+rVV10, 0.33 (29%) in optB88-vdW and 0.29 (25%) in RPBE. In rev-vdW-DF2, all of them were too strong. RPBE's error is mostly that of NH₃ and two alkanes, which it binds too weakly or not at all. In rev-vdW-DF2, 7 differences between them of over 0.2 eV (0.61 on average) were 25% off, and 100% had the right sign. So rev-vdW-DF2 missed our pass mark (0.2 eV and 25%, with differences under 50% off and 85% right in sign). Trends between faces are barely tested. No measured case had a halogen, a precursor or a large ligand, or was on Mo or a compound.", "That check is of clean faces. Among spectators only two values were checked, water's binding among O on Ru and CO's barrier to burning among O on Rh (with 0.44 of a layer, against the measured 0.5), and the mean absolute error was 0.18 eV (20% of the mean size) in rev-vdW-DF2, 0.33 (37%) in r²SCAN+rVV10, 0.18 (21%) in optB88-vdW and 0.27 (30%) in RPBE. These are too few for a pass.", "A lower arrangement may exist. A fragment that is no step's reactant has seldom had such a start.", "Of 161 random states and tops on covered faces, a search twice as long from another seed found one lower by over 0.1 eV for 29 (18%), by 1.12 eV at most, and only a higher one for 25. It found one for 1 of the 2 that had none.", "In 14 random cases with no spin in the narrower cells, VASP's r²SCAN+rVV10 gave the saddles' heights over their two ends within 0.008 eV of this program's on average (1.0% of their mean size), and 0.04 eV at worst."], "search": "The learned potential PET-MAD relaxed 32 starts, and then 16 changes to the lowest. Another learned potential relaxed the lowest again, with more starts. DFT relaxed 2 of the proposed structures.", "reaction": "SiH4(g) → SiH2* + H2(g)", "its_energy_eV": {"covered": {"rev-vdW-DF2": -0.32, "r²SCAN+rVV10": -0.35, "optB88-vdW": -0.32, "RPBE": -0.05, "range": "0.30 eV, 115% of their mean size (0.03 eV without RPBE)", "signs": "agree"}, "clean": {"rev-vdW-DF2": -0.95, "r²SCAN+rVV10": -1.18, "optB88-vdW": -0.74, "RPBE": -0.47}}, "rise_from_the_clean_face_eV": {"rev-vdW-DF2": 0.63, "r²SCAN+rVV10": 0.83, "optB88-vdW": 0.43, "RPBE": 0.43, "range": "0.40 eV, 69% of their mean size (0.40 eV without RPBE)", "signs": "agree"}, "in_rev-vdW-DF2": {"bonded": "Si to 2 Si", "bonded_on_the_clean_face": "Si to 2 Co and 1 Si; H to 1 Co", "bonds_to_the_slab_Å": {"Si1–Si(l)": [2.32, 2.36]}, "own_bonds_Å": {"Si1–H2": 1.49, "Si1–H3": 1.5}, "bader_charge_e": 0.04, "bader_charges_e": {"Si1": 1.3, "H2": -0.63, "H3": -0.63}, "work_function_eV": {"the_layer_alone": 4.51, "with_it": 4.44}, "wavenumbers_cm-1": "88 243 331 399 497 519 869 2117 2151", "structure_Å": "Si1 0.00 0.00 3.92; H2 -0.56 1.02 4.86; H3 0.51 -1.20 4.65; Si(l) -1.25 -0.46 1.98; Si(l) 1.28 0.69 2.12"}, "run_times": ["a search for a fragment's layers with the learned potential PET-MAD (120 atoms): 4,148 s on 16 vCPUs (AMD EPYC).", "anneals by molecular dynamics, and relaxations with a learned potential, and not DFT (111 atoms): 168 s on one shared H100.", "relaxations with a learned potential, and not DFT, 2 runs (111 to 114 atoms): 1 to 13 s each on one shared H100.", "rev-vdW-DF2 relaxation of a slab in our DFT code, 6 runs (111 to 114 atoms): 60 to 132 s each on 16 vCPUs (AMD EPYC).", "rev-vdW-DF2 single point on a slab in our DFT code, with a search for lower electronic states, 4 runs (111 to 114 atoms): 29 to 1,322 s each on 16 vCPUs (AMD EPYC, Intel Xeon).", "a search for a fragment's poses with the learned potential PET-MAD (114 atoms): 170 s on 16 vCPUs (Intel Xeon).", "r²SCAN+rVV10 single point on a slab in our DFT code, with a search for lower electronic states, 2 runs (111 to 114 atoms): 225 to 332 s each on 16 vCPUs (Intel Xeon).", "optB88-vdW single point on a slab in our DFT code, with a search for lower electronic states, 2 runs (111 to 114 atoms): 47 to 195 s each on 16 vCPUs (AMD EPYC, Intel Xeon).", "RPBE single point on a slab in our DFT code, with a search for lower electronic states, 2 runs (111 to 114 atoms): 66 to 119 s each on 16 vCPUs (AMD EPYC, Intel Xeon).", "rev-vdW-DF2 force constants of an adsorbate by finite differences in our DFT code (114 atoms): 247 s on 16 vCPUs (AMD EPYC)."]}